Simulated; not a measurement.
{"material": "amorphous Si₆₂N₃₂H₆ at 2.383 g/cm³", "family": "covalent amorphous films", "design": {"base": "Si", "second": "N", "second_percent": 32, "third": "H", "third_percent": 6, "fourth": null, "fourth_percent": 0, "packing": 91}, "nominal_atomic_percent": {"H": 6.0, "N": 32.0, "Si": 62.0}, "method": "One cell of this glass, which learned potentials quenched from the melt and DFT then relaxed. One cell's values scatter about the glass's. Springs hindered gas molecules from forming while it was hot, and where there is Si they also hinder any O from bonding to C or H. The density is an input. So fast a quench leaves far more dangling bonds than a real film has, and the composition may really crystallise or unmix. VASP then calculated the cells in r²SCAN+rVV10 at one k-point, without spin. A cell counts as relaxed if no force is over 0.15 eV/Å. A learned potential proposes how the ions follow a strain or a field, and directions in which it slides are pinned. That can leave one cell's modulus a fifth too high. The moduli are Voigt's averages, an upper bound. Neighbours are counted within 0.4 Å of the sum of their covalent radii but not across four-membered rings, and their means are over the atoms other than hydrogen. The mean bond length averages each kind of bond's median, and leaves out bonds to hydrogen. The formation energy is from the elements' crystals and molecules, whose runs had their own cutoff and k-meshes, with no correction. The electrons' responses are plain r²SCAN's. The spectrum is of independent electrons on a finer mesh, with the empty bands raised by HSE06's shift. The index is at 633 nm, from ε∞ in a finite field, with that spectrum's dispersion. A defect's absorption can pull a cell's index below √ε∞.", "check_against_measurements": {"summary": "Against measurements on deposited films, at their measured densities, this method's mean error, and its root-mean-square error in a change, were: Young's modulus 15% high and 31% (9 cases, and 4 with no value); index 31% high and 76% (10 cases, and 7 with no value); dielectric constant κ 4% low and 23% (13 cases, and 1 with no value). Over amorphous materials of all sorts, they were 1% high and 2% for 50 bond lengths, and 1% high and 13% for 53 coordination numbers. The index did no better than predicting no change. No formation energy or thermal conductivity was compared.", "properties": {"Young's modulus": {"bar": "missed, with an error in a change of 31%, against a bar of 22% and 143% for predicting no change", "least_change_taken_as_resolved": "37%"}, "dielectric constant κ": {"bar": "missed, with an error in a change of 23%, against a bar of 15% and 40% for predicting no change", "least_change_taken_as_resolved": "27%"}, "mean bond length": {"bar": "missed, with an error in a change of 2.7% among films, against a bar of 2% and 22% for predicting no change", "least_change_taken_as_resolved": "4%"}, "mean coordination number": {"bar": "missed, with an error in a change of 13% (15% among films), against a bar of 10% and 69% for predicting no change", "least_change_taken_as_resolved": "17%"}}, "failed": {"refractive index": "an error in a change of 76%, against a bar of 3.5% and 18% for predicting no change"}}, "atoms_in_the_cell": {"H": 6, "N": 34, "Si": 65}, "density_g_per_cm3": 2.383, "youngs_modulus_gpa": 136.513, "mean_coordination": 3.596, "mean_bond_length_angstrom": 2.028, "formation_energy_ev_per_atom": -0.447, "pressure_gpa": -2.867, "static_dielectric_constant": 12.415, "refractive_index": 3.163, "bulk_modulus_gpa": 81.846, "shear_modulus_gpa": 55.856, "electronic_dielectric_constant": 8.955, "hse06_gap_between_levels_at_gamma_ev": 1.092, "failures": [], "structure_from_the_learned_potential": {"cubic_cell_side_angstrom": 11.716, "positions_angstrom": {"H": [[7.832, 2.429, 11.207], [11.623, 0.867, 4.335], [10.562, 9.008, 3.19], [9.495, 11.473, 5.322], [1.666, 4.708, 3.147], [4.01, 7.032, 1.53]], "N": [[0.918, 7.873, 7.33], [10.909, 3.675, 6.638], [3.305, 1.446, 9.438], [0.078, 2.778, 9.302], [0.11, 1.431, 5.177], [4.678, 1.556, 6.978], [9.228, 1.689, 8.892], [7.77, 6.013, 10.697], [1.234, 5.034, 7.856], [0.859, 6.083, 5.233], [2.588, 0.052, 5.849], [8.026, 3.318, 10.745], [10.51, 6.382, 7.201], [6.058, 5.748, 8.495], [6.582, 2.825, 5.177], [3.834, 3.979, 8.408], [8.747, 4.624, 8.403], [11.002, 3.845, 3.767], [8.248, 7.407, 8.216], [11.429, 6.554, 3.102], [3.191, 9.226, 6.789], [6.571, 2.998, 8.336], [5.253, 10.638, 5.753], [5.715, 8.267, 7.363], [3.401, 6.859, 8.326], [8.557, 5.041, 5.551], [8.266, 3.963, 2.964], [7.198, 0.244, 4.202], [5.421, 4.334, 10.747], [3.161, 0.611, 0.081], [4.565, 1.103, 4.288], [7.604, 0.889, 6.83], [9.168, 2.273, 4.957], [1.885, 2.453, 7.039]], "Si": [[3.413, 2.32, 7.946], [6.342, 2.12, 6.857], [1.764, 1.552, 5.544], [10.484, 6.245, 1.683], [3.049, 0.105, 1.752], [2.018, 9.891, 9.808], [8.426, 0.753, 5.295], [2.207, 8.979, 3.631], [1.894, 5.272, 10.975], [10.251, 10.174, 7.559], [6.339, 10.453, 4.382], [0.56, 3.422, 7.736], [1.175, 10.438, 1.942], [3.928, 4.102, 11.652], [4.39, 3.418, 2.085], [0.344, 7.064, 11.644], [8.277, 7.225, 2.116], [8.206, 3.102, 9.048], [10.862, 8.507, 10.155], [4.755, 9.032, 6.157], [10.689, 1.512, 9.869], [2.845, 2.13, 11.002], [7.047, 4.585, 11.399], [0.434, 7.569, 4.325], [7.389, 8.78, 7.555], [4.29, 0.348, 5.792], [6.187, 6.364, 3.216], [1.79, 8.924, 0.271], [5.098, 7.194, 8.59], [8.904, 9.327, 11.062], [10.774, 2.781, 5.128], [6.146, 1.614, 3.91], [6.815, 4.273, 2.002], [6.619, 11.396, 0.974], [4.926, 10.183, 2.269], [3.592, 11.611, 10.228], [7.981, 8.842, 5.163], [9.077, 9.201, 3.05], [0.429, 5.144, 3.835], [4.536, 8.161, 3.853], [7.634, 10.356, 9.316], [10.832, 2.165, 0.567], [5.43, 8.341, 10.745], [2.685, 5.305, 8.729], [9.955, 7.754, 8.142], [5.446, 4.206, 8.987], [6.111, 1.948, 1.645], [2.43, 8.307, 8.024], [7.495, 7.522, 11.569], [0.768, 3.199, 10.917], [11.564, 10.758, 9.439], [9.957, 3.917, 2.3], [8.08, 3.579, 4.673], [8.612, 0.277, 8.082], [3.198, 1.847, 3.482], [2.13, 10.103, 5.704], [10.92, 0.221, 1.966], [4.001, 8.361, 0.839], [5.74, 10.688, 10.584], [0.116, 9.082, 6.22], [7.864, 6.464, 4.759], [7.734, 5.963, 8.946], [0.497, 6.26, 6.893], [9.649, 4.911, 6.952], [8.947, 10.759, 1.277]]}}, "structure_relaxed_by_dft": {"cubic_cell_side_angstrom": 11.716, "positions_angstrom": {"H": [[7.893, 2.44, 11.25], [11.611, 0.878, 4.338], [10.617, 9.026, 3.213], [9.512, 11.462, 5.305], [1.652, 4.727, 3.135], [4.024, 6.951, 1.512]], "N": [[0.903, 7.893, 7.326], [10.891, 3.679, 6.637], [3.302, 1.425, 9.408], [0.057, 2.795, 9.288], [0.111, 1.455, 5.176], [4.677, 1.581, 6.952], [9.22, 1.684, 8.895], [7.757, 6.009, 10.709], [1.224, 5.042, 7.842], [0.829, 6.097, 5.226], [2.588, 0.057, 5.862], [8.02, 3.322, 10.753], [10.502, 6.392, 7.218], [6.049, 5.742, 8.499], [6.574, 2.815, 5.161], [3.82, 3.976, 8.404], [8.743, 4.622, 8.425], [10.967, 3.881, 3.775], [8.242, 7.393, 8.218], [11.407, 6.58, 3.11], [3.184, 9.209, 6.774], [6.572, 2.994, 8.335], [5.262, 10.645, 5.78], [5.726, 8.27, 7.371], [3.394, 6.862, 8.316], [8.527, 5.043, 5.591], [8.241, 4.031, 2.974], [7.193, 0.208, 4.197], [5.417, 4.312, 10.743], [3.165, 0.607, 0.05], [4.58, 1.053, 4.256], [7.615, 0.903, 6.81], [9.155, 2.278, 4.924], [1.883, 2.465, 7.025]], "Si": [[3.407, 2.319, 7.934], [6.345, 2.128, 6.846], [1.775, 1.566, 5.528], [10.465, 6.268, 1.69], [3.037, 0.083, 1.707], [2.045, 9.873, 9.809], [8.437, 0.742, 5.267], [2.207, 9.006, 3.615], [1.916, 5.259, 10.978], [10.248, 10.162, 7.558], [6.336, 10.428, 4.406], [0.552, 3.43, 7.724], [1.147, 10.446, 1.895], [3.929, 4.06, 11.656], [4.498, 3.3, 2.053], [0.361, 7.033, 11.659], [8.238, 7.294, 2.056], [8.2, 3.097, 9.064], [10.869, 8.465, 10.192], [4.756, 9.037, 6.169], [10.684, 1.522, 9.871], [2.827, 2.126, 10.969], [7.028, 4.576, 11.432], [0.434, 7.599, 4.318], [7.4, 8.778, 7.582], [4.291, 0.354, 5.787], [6.253, 6.402, 3.216], [1.802, 8.896, 0.276], [5.09, 7.19, 8.6], [8.917, 9.327, 11.078], [10.76, 2.793, 5.122], [6.151, 1.604, 3.879], [6.742, 4.317, 2.039], [6.631, 11.349, 0.998], [4.9, 10.187, 2.222], [3.607, 11.598, 10.206], [8.019, 8.851, 5.178], [9.133, 9.208, 3.055], [0.413, 5.163, 3.829], [4.582, 8.244, 3.839], [7.642, 10.371, 9.33], [10.836, 2.166, 0.586], [5.411, 8.329, 10.734], [2.672, 5.304, 8.732], [9.951, 7.77, 8.172], [5.431, 4.193, 8.99], [6.282, 1.907, 1.607], [2.417, 8.317, 8.03], [7.482, 7.549, 11.524], [0.771, 3.191, 10.906], [11.571, 10.714, 9.457], [9.921, 3.941, 2.305], [8.06, 3.586, 4.664], [8.605, 0.274, 8.075], [3.217, 1.82, 3.446], [2.143, 10.115, 5.688], [10.912, 0.25, 2.059], [4.008, 8.297, 0.855], [5.748, 10.668, 10.587], [0.127, 9.121, 6.206], [7.739, 6.459, 4.94], [7.725, 5.956, 8.96], [0.486, 6.275, 6.888], [9.653, 4.915, 6.985], [8.969, 10.761, 1.282]]}}, "run_times": ["melt and quenches on learned NEPs in LAMMPS, and an anneal on PET-MAD-S 1.6, 6 runs (105 to 106 atoms): 3,715 to 6,214 s each on 4 vCPUs (AMD EPYC).", "r²SCAN+rVV10 relaxation in VASP, 6 runs (105 to 106 atoms): 374 to 1,334 s each on 16 vCPUs (AMD EPYC, Intel Xeon).", "r²SCAN response to a field in VASP, 4 runs (105 to 106 atoms): 958 to 3,574 s each on 16 vCPUs (AMD EPYC, Intel Xeon).", "r²SCAN+rVV10 force constants in VASP, 4 runs (105 to 106 atoms): 474 to 918 s each on 16 vCPUs (AMD EPYC, Intel Xeon).", "r²SCAN+rVV10 elastic constants in VASP, 6 runs (105 to 106 atoms): 839 to 1,845 s each on 16 vCPUs (AMD EPYC, Intel Xeon).", "HSE06 levels in VASP, 4 runs (105 to 106 atoms): 135 to 188 s each on 16 vCPUs (AMD EPYC, Intel Xeon).", "r²SCAN optical spectrum in VASP, 4 runs (105 to 106 atoms): 402 to 896 s each on 16 vCPUs (AMD EPYC, Intel Xeon).", "r²SCAN response to a field in VASP (again, by damped steps, as the Born charges had missed their sum rule) (105 atoms): 4,651 s on 16 vCPUs (AMD EPYC)."]}